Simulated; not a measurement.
{"formula": "BaMnSi3O9", "space_group": "P-6c2", "property": "piezoelectric response", "method": {"name": "r²SCAN+U (U = 1.7 eV on Mn), from the Berry phases and stresses of strained cells, the Born charges and the vibrations at Γ, at 0 K, with those charges from Berry phases, and with the electronic permittivity in HSE06, in its magnetic order and averaged over that order's domains", "program": "dft", "known_error": "In our tests of r²SCAN on three crystals like wurtzite, d₃₃ was 2 to 20% from the measured one, and a soft crystal's coefficients, or those whose electrons' and atoms' parts largely cancel, can be much further off; none of those tests was on a magnet."}, "notes": ["Perturbation theory here doesn't take r²SCAN with spin, so the electronic permittivity, on which k² and g rest in part, is HSE06's. In our tests HSE06's electronic permittivity was 5% below the measured one in MnO, and 7 to 25% below PBEsol+U's in four oxides.", "The coefficients are the independent ones of one structural domain, in Voigt's notation, with x along a and y in the plane of a and b. e is for a held strain, and d for a free crystal. Both change sign in the inverted crystal.", "The remaining notes are on the crystal's structure and ground state.", "In our tests on oxides, the gap in r²SCAN with a U missed measured ones by 0.5 eV on average, and was about as often too wide as too narrow.", "r²SCAN+U can choose the wrong magnetic order, or give one to a crystal that really has none."], "caution": "Some of these results are doubtful; see the notes after them.", "structure": {"cell": {"a": 6.584, "c": 9.639}, "sites": [["Ba", "2a", 0, 0, 0], ["Mn", "2c", "1/3", "2/3", 0], ["Si", "6k", 0.4529, 0.0383, 0.25], ["O", "6k", 0.4067, 0.263, 0.25], ["O", "12l", 0.1009, 0.4266, 0.1103]], "relaxed_in": "r²SCAN+U (U = 1.7 eV on Mn)", "starting_structure": "a guess, made by putting other elements into another crystal's structure, and relaxing or resizing it with learned potentials"}, "values": {"largest_longitudinal_e_C_per_m2": 0.04, "largest_longitudinal_d_pC_per_N": 0.3, "largest_shear_d_pC_per_N": 0.6, "size_of_hydrostatic_d_pC_per_N": 0.0, "largest_longitudinal_g_mV_m_per_N": 3.9, "largest_thickness_coupling_k2_percent": 0.0, "largest_shear_thickness_coupling_k2_percent": 0.0, "largest_clamped_film_e31f_C_per_m2": 0.05, "largest_harvesting_figure_GPa": 0.04, "e_C_per_m2": {"e22": -0.04}, "d_pC_per_N": {"d22": -0.3}, "elastic_constants_GPa": {"C11": 213, "C12": 77.3, "C13": 90.3, "C33": 236, "C44": 68.2}}, "ground_state": {"method": "r²SCAN+U", "program": "dft", "energy_above_hull_meV_per_atom": 0, "magnetic_order": "antiferromagnetic"}, "notes_on_the_results": {"notes": ["The longitudinal e is largest in size along the lattice's [1 −1 0], at −0.04 C/m². Of that, +0.04 comes from the electrons with the atoms held, and −0.08 from the atoms' shifts, to which the vibration at 750 cm⁻¹ (59% Si and 39% O, by kinetic energy) gives −0.16.", "A plate's most nearly longitudinal thickness vibration has a coupling k² of under 0.1%, however the plate is cut. A shear thickness vibration's k² is under 0.1% in any cut.", "In a film that its substrate holds in the plane, the transverse coefficient e₃₁,f, which is the charge on its faces for a stretch in the plane, is up to 0.05 C/m² in size, with the film's normal along the lattice's [1 −1 0]. With that normal, e₃₁,f is +0.05 C/m² for a stretch along (x, y, z) = (0.50, 0.87, 0.00), against +0.02 for one across that. Of the +0.05, −0.06 comes from the electrons with the atoms held, and +0.11 from the atoms' shifts, to which the vibration at 750 cm⁻¹ (59% Si and 39% O, by kinetic energy) gives +0.22. The harvesting figure e₃₁,f²/ε is under 0.1 GPa.", "In size, the largest longitudinal d is 0.3 pC/N, along the lattice's [1 −1 0]. The largest voltage coefficient g of a plate with electrodes on its faces, which is d over the free crystal's permittivity, both along its normal, is 3.9 mV m/N, along the lattice's [1 −1 0]. The largest shear coefficient of any cut is 0.6 pC/N in size, with the field along a, and the shear in a plane that contains the field. The crystal isn't polar, so an equal pressure on all sides gives no polarisation.", "No total e here reaches 0.1 C/m², and two programs' values can differ by 0.02 C/m², so e and the figures that follow from it are rough.", "For comparison, the crystal was relaxed again and calculated wholly in PBEsol, with a U of 3.9 eV on Mn. Its volume there is 0.2% smaller. Its gap on the k-mesh is then 2.33 eV. That gives a largest longitudinal e of 0.02 C/m² and d of 0.2 pC/N. That relaxation, and any run in PBEsol with phonons or Berry phases, count in this record's times, but not in its values."]}, "run_times": {"this_property": ["r²SCAN+U finite-difference Γ-point phonons with their ground state (56 atoms, 24 k-points, spin-polarised): 21 min on 16 vCPUs (Intel Xeon).", "r²SCAN+U single point with Berry-phase polarisation, 56 runs (56 atoms, spin-polarised): from 22 s (36 k-points) to 2.5 min (45 k-points) on 16 vCPUs, summing to 75 min.", "HSE06 single point (56 atoms, 8 k-points, spin-polarised): 2.6 min on 16 vCPUs (Intel Xeon).", "HSE06 DFPT permittivity and Born charges with their ground state (56 atoms, 8 k-points, further k-points of its own for the field's response, spin-polarised): 15 min on 32 vCPUs (Intel Xeon).", "PBEsol+U single point (56 atoms, 12 k-points, spin-polarised): 48 s on 4 vCPUs (Intel Xeon).", "PBEsol+U single point (56 atoms, 60 k-points, spin-polarised): 44 s on 16 vCPUs (Intel Xeon).", "PBEsol+U relaxation (56 atoms, 12 k-points, spin-polarised, 5 steps): 25 s on 16 vCPUs (Intel Xeon).", "PBEsol+U single point with band energies, 2 runs (56 atoms, 60 k-points, spin-polarised): 44 s (bands at 14 k-points) and 2.1 min (bands at 54 k-points) on 16 vCPUs (Intel Xeon).", "PBEsol+U DFPT Γ-point phonons, permittivity and Born charges with their ground state (56 atoms, 24 k-points, further k-points of its own for the field's response, spin-polarised): 12 min on 16 vCPUs (Intel Xeon).", "PBEsol+U single point with Berry-phase polarisation, 7 runs (56 atoms, 36 k-points, spin-polarised): 21 to 49 s each on 16 vCPUs, summing to 3.6 min.", "Together these used 39 vCPU-hours."]}}